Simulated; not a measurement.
{"series": "Core levels after a step on several surfaces: SiH₃(NiPr₂) binds at X–H and loses NiPr₂ as HNiPr₂", "what_changes": "the surface", "about": "These values are gathered from the members' own records, and the series may have further members that aren't given here. A pair of members is compared in the methods that have both. The methods disagree on it if two put it in opposite orders, each by more than any stated margin, and it's otherwise too close to tell if one is within that margin. Signs are counted likewise. A percentage is null where the mean size is within the margin. Agreement between methods doesn't show that they're right.", "quantities": [{"quantity": "Si 2p3/2 binding energy from the clean face's vacuum level, in eV", "methods_and_checks": ["Plane-wave PAW DFT in VASP 6.6.1, as the difference of total energies with and without a core hole, corrected on a surface for the hole's periodic images. Each functional takes the same structure, which r²SCAN+rVV10 in our DFT code relaxed, mostly from a learned potential's proposal. Each element's binding energies are tied to one measured line, so the functionals' agreement on their size shows little, and it's their changes between members that test them. The runs have a frozen core, and on our test molecules r²SCAN's 2p shifts of Al, Si, P and S were on average 6 to 7% larger than all-electron PySCF's, by up to 0.6 eV, and some metals' were off by as large a share or more. A small shift whose initial- and final-state parts nearly cancel can be off by a larger one. A member with unlike atoms of an element gives the sort that its note names. Unless the quantity names an element, that atom can be of another element from one member to the next, as the one that binds comes first. Outside metals each face has its own zero, its vacuum level, so a change of binding energy between faces includes that of their potentials, and spectra wouldn't show it as it stands. Members can differ in their site and coverage, and their own records have the known errors."], "members": [{"member": "4H-SiC(0001), with one OH on each top Si atom", "note": "2p3/2 of Si in SiH3, bonded to 3 H, and to O of the surface; its sort is unchecked against measurements", "r²SCAN": 106.3, "HSE06": 106.33, "PBEsol": 106.2}, {"member": "AlN(10-10), with one NH₂ on each top Al and one H on each top N", "note": "2p3/2 of Si in SiH3, bonded to 3 H, and to N of the surface; its sort is unchecked against measurements", "r²SCAN": 105.1, "HSE06": 105.13, "PBEsol": 104.99}, {"member": "AlN(10-10), with one OH on each top Al and one H on each top N", "note": "2p3/2 of Si in SiH3, bonded to 3 H, and to O of the surface; its sort is unchecked against measurements", "r²SCAN": 106.13, "HSE06": 106.16, "PBEsol": 106.01}, {"member": "GaAs(110), with one OH on each top Ga and one H on each top As", "note": "2p3/2 of Si in SiH3, bonded to 3 H, and to O of the surface; its sort is unchecked against measurements", "r²SCAN": 105.81, "HSE06": 105.85, "PBEsol": 105.71}, {"member": "GaN(0001), with OH on three in four of the top Ga atoms and H₂O on the rest", "note": "2p3/2 of Si in SiH3, bonded to 3 H, and to O of the surface; its own record has a doubt; its sort is unchecked against measurements", "r²SCAN": 105.82, "HSE06": 105.88, "PBEsol": 105.72}, {"member": "Ge(100)-(2×1), with one H on each dimer atom", "note": "2p3/2 of Si in SiH3, bonded to 3 H, and to Ge of the surface; its sort is unchecked against measurements", "r²SCAN": 104.75, "HSE06": 104.76, "PBEsol": 104.72}, {"member": "Ge(100)-(2×1), with one OH and one H on each dimer, and every OH on the same side of the row", "note": "2p3/2 of Si in SiH3, bonded to 3 H, and to O of the surface; its sort is unchecked against measurements", "r²SCAN": 105.66, "HSE06": 105.7, "PBEsol": 105.54}, {"member": "Ge(100)-(2×1), with one SH and one H on each dimer, and every SH on the same side of the row", "note": "2p3/2 of Si in SiH3, bonded to 3 H, and to S of the surface; its sort is unchecked against measurements", "r²SCAN": 105.73, "HSE06": 105.76, "PBEsol": 105.61}, {"member": "Si(100)-(2×1), with one H on each dimer atom", "note": "2p3/2 of Si in SiH3, bonded to 3 H, and to Si of the surface; its sort is unchecked against measurements", "r²SCAN": 104.8, "HSE06": 104.82, "PBEsol": 104.79}, {"member": "Si(110), with one H on each top Si atom", "note": "2p3/2 of Si in SiH3, bonded to 3 H, and to Si of the surface; its sort is unchecked against measurements", "r²SCAN": 104.73, "HSE06": 104.75, "PBEsol": 104.74}, {"member": "Si₀.₅Ge₀.₅(100), with OH on each dimer's Si and H on its Ge, on alternate sides of the row", "note": "2p3/2 of Si in SiH3, bonded to 3 H, and to O of the surface; its sort is unchecked against measurements", "r²SCAN": 105.96, "HSE06": 106.0, "PBEsol": 105.85}, {"member": "Si₀.₅Ge₀.₅(100)-(2×1), with one H on each dimer atom", "note": "2p3/2 of Si in SiH3, bonded to 3 H, and to Si of the surface; its sort is unchecked against measurements", "r²SCAN": 104.76, "HSE06": 104.78, "PBEsol": 104.74}, {"member": "amorphous Al₂O₃ with 7.2 OH per nm²", "note": "2p3/2 of Si in SiH3, bonded to 3 H, and to O of the surface; its sort is unchecked against measurements", "r²SCAN": 106.08, "HSE06": 106.1, "PBEsol": 105.96}, {"member": "amorphous InGaZnO₄ with 6.9 OH per nm²", "note": "2p3/2 of Si in SiH3, bonded to 3 H, and to O of the surface; its sort is unchecked against measurements", "r²SCAN": 106.03, "HSE06": 106.1, "PBEsol": 105.9}, {"member": "chlorinated α-Al₂O₃(0001), with 5.1 terminal Cl and 5.1 bridging OH per nm²", "note": "2p3/2 of Si in SiH3, bonded to 3 H, and to 3 O of the surface; its sort is unchecked against measurements", "r²SCAN": 108.4, "HSE06": 108.48, "PBEsol": 108.1}, {"member": "hydroxylated anatase TiO₂(001), with 4.7 terminal OH per nm²", "note": "2p3/2 of Si in SiH3, bonded to 3 H, and to O of the surface; its sort is unchecked against measurements", "r²SCAN": 106.67, "HSE06": 106.72, "PBEsol": 106.59}, {"member": "hydroxylated bixbyite Y₂O₃(111), with 3.1 bridging OH per nm²", "note": "2p3/2 of Si in SiH3, bonded to 3 H, and to O of the surface; its sort is unchecked against measurements", "r²SCAN": 105.59, "HSE06": 105.63, "PBEsol": 105.49}, {"member": "hydroxylated hexagonal La₂O₃(0001), with 10.0 OH per nm²", "note": "2p3/2 of Si in SiH3, bonded to 3 H, and to O of the surface; its own record has a doubt; its sort is unchecked against measurements. Its energy was slow to settle, as La₂O₃'s is without a hole too.", "r²SCAN": 105.13, "HSE06": 105.18, "PBEsol": 105.02}, {"member": "hydroxylated monoclinic HfO₂(-111), with 2.3 terminal OH, 2.3 bridging OH and 2.3 H₂O per nm²", "note": "2p3/2 of Si in SiH3, bonded to 3 H, and to O of the surface; its sort is unchecked against measurements", "r²SCAN": 106.11, "HSE06": 106.17, "PBEsol": 105.99}, {"member": "hydroxylated monoclinic ZrO₂(-111), with 2.3 terminal OH, 2.3 bridging OH and 2.3 H₂O per nm²", "note": "2p3/2 of Si in SiH3, bonded to 3 H, and to O of the surface; its own record has a doubt; its sort is unchecked against measurements", "r²SCAN": 106.05, "HSE06": 106.12, "PBEsol": 105.94}, {"member": "hydroxylated rutile SnO₂(110), with 4.7 terminal OH and 4.7 bridging OH per nm²", "note": "2p3/2 of Si in SiH3, bonded to 3 H, and to O of the surface; its own record has a doubt; its sort is unchecked against measurements", "r²SCAN": 106.11, "HSE06": 106.16, "PBEsol": 105.95}, {"member": "hydroxylated wurtzite ZnO(0001), with 5.6 bridging OH per nm²", "note": "2p3/2 of Si in SiH3, bonded to 3 H, and to O of the surface; its own record has a doubt; its sort is unchecked against measurements", "r²SCAN": 104.62, "HSE06": 104.72, "PBEsol": 104.5}, {"member": "hydroxylated α-Al₂O₃(0001), with 5.1 terminal OH and 5.1 bridging OH per nm²", "note": "2p3/2 of Si in SiH3, bonded to 3 H, and to O of the surface; its sort is unchecked against measurements", "r²SCAN": 106.56, "HSE06": 106.59, "PBEsol": 106.44}, {"member": "zinc-blende ZnS(110), with one H₂S for each top Zn, a third of them split into SH and H", "note": "2p3/2 of Si in SiH3, bonded to 3 H, and to S of the surface; its sort is unchecked against measurements", "r²SCAN": 105.47, "HSE06": 105.49, "PBEsol": 105.41}, {"member": "α-quartz SiO₂(0001) with 9.7 geminal silanols per nm²", "note": "2p3/2 of Si in SiH3, bonded to 3 H, and to O of the surface; its sort is unchecked against measurements", "r²SCAN": 107.37, "HSE06": 107.39, "PBEsol": 107.26}, {"member": "α-quartz SiO₂(10-10) with 7.6 vicinal silanols per nm²", "note": "2p3/2 of Si in SiH3, bonded to 3 H, and to O of the surface; its sort is unchecked against measurements", "r²SCAN": 107.41, "HSE06": 107.43, "PBEsol": 107.3}], "agreement": {"margin": 0.1, "all methods": {"on_each_member's_sign": {"agree": 26, "disagree": 0}, "on_each_pair's_order": {"agree": 288, "disagree": 0, "too_close_to_tell": 37}}, "HSE06 against r²SCAN": {"on_each_member's_sign": {"agree": 26, "disagree": 0}, "on_each_pair's_order": {"agree": 290, "disagree": 0, "too_close_to_tell": 35}, "mean_difference": 0.0404, "mean_absolute_difference_as_percent_of_the_mean_size": 0.0, "mean_absolute_difference_in_changes_between_members_as_percent_of_their_mean_size": 2.4}, "PBEsol against r²SCAN": {"on_each_member's_sign": {"agree": 26, "disagree": 0}, "on_each_pair's_order": {"agree": 293, "disagree": 0, "too_close_to_tell": 32}, "mean_difference": -0.103, "mean_absolute_difference_as_percent_of_the_mean_size": 0.1, "mean_absolute_difference_in_changes_between_members_as_percent_of_their_mean_size": 5.4}}}, {"quantity": "shift from the substrate's own line, of a surface atom that the species has changed, in eV", "methods_and_checks": ["Plane-wave PAW DFT in VASP 6.6.1, as the difference of total energies with and without a core hole, corrected on a surface for the hole's periodic images. Each functional takes the same structure, which r²SCAN+rVV10 in our DFT code relaxed, mostly from a learned potential's proposal. Each element's binding energies are tied to one measured line, so the functionals' agreement on their size shows little, and it's their changes between members that test them. The runs have a frozen core, and on our test molecules r²SCAN's 2p shifts of Al, Si, P and S were on average 6 to 7% larger than all-electron PySCF's, by up to 0.6 eV, and some metals' were off by as large a share or more. A small shift whose initial- and final-state parts nearly cancel can be off by a larger one. A member with unlike atoms of an element gives the sort that its note names. Unless the quantity names an element, that atom can be of another element from one member to the next, as the one that binds comes first. Outside metals each face has its own zero, its vacuum level, so a change of binding energy between faces includes that of their potentials, and spectra wouldn't show it as it stands. Members can differ in their site and coverage, and their own records have the known errors."], "members": [{"member": "AlN(10-10), with one NH₂ on each top Al and one H on each top N", "note": "1s of surface N bonded to H and Al, and to Si of the species; its sort is unchecked against measurements", "r²SCAN": 0.6, "HSE06": 0.54, "PBEsol": 0.57}, {"member": "Ge(100)-(2×1), with one H on each dimer atom", "note": "3d5/2 of surface Ge bonded to 3 Ge, and to Si of the species; its sort is unchecked against measurements", "r²SCAN": -0.01, "HSE06": 0.0, "PBEsol": -0.01}, {"member": "Si(100)-(2×1), with one H on each dimer atom", "note": "2p3/2 of surface Si bonded to 3 Si, and to Si of the species; its sort is unchecked against measurements", "r²SCAN": 0.09, "HSE06": 0.1, "PBEsol": 0.1}, {"member": "Si(110), with one H on each top Si atom", "note": "2p3/2 of surface Si bonded to 3 Si, and to Si of the species; its sort is unchecked against measurements", "r²SCAN": 0.08, "HSE06": 0.07, "PBEsol": 0.09}, {"member": "Si₀.₅Ge₀.₅(100)-(2×1), with one H on each dimer atom", "note": "2p3/2 of surface Si bonded to Si and 2 Ge, and to Si of the species; its sort is unchecked against measurements", "r²SCAN": 0.01, "HSE06": 0.03, "PBEsol": 0.02}, {"member": "TiN(111), with a full layer of NH in the places of the next N", "note": "1s of surface N bonded to 3 Ti, and to Si of the species; its sort is unchecked against measurements", "r²SCAN": -0.75, "RPBE": -0.78, "PBEsol": -0.8}, {"member": "amorphous Al₂O₃ with 7.2 OH per nm²", "note": "1s of surface O bonded to Al, and to Si of the species; its sort is unchecked against measurements", "r²SCAN": -0.08, "HSE06": -0.1, "PBEsol": -0.06}, {"member": "amorphous InGaZnO₄ with 6.9 OH per nm²", "note": "1s of surface O bonded to Ga, and to Si of the species; its sort is unchecked against measurements", "r²SCAN": 1.54, "HSE06": 1.54, "PBEsol": 1.45}, {"member": "chlorinated α-Al₂O₃(0001), with 5.1 terminal Cl and 5.1 bridging OH per nm²", "note": "1s of surface O bonded to 3 Al, and to Si of the species; its sort is unchecked against measurements", "r²SCAN": 0.59, "HSE06": 0.6, "PBEsol": 0.58}, {"member": "hydroxylated anatase TiO₂(001), with 4.7 terminal OH per nm²", "note": "1s of surface O bonded to Ti, and to Si of the species; its sort is unchecked against measurements", "r²SCAN": 0.98, "HSE06": 0.88, "PBEsol": 0.99}, {"member": "hydroxylated bixbyite Y₂O₃(111), with 3.1 bridging OH per nm²", "note": "1s of surface O bonded to 2 Y, and to Si of the species; its sort is unchecked against measurements", "r²SCAN": 1.98, "HSE06": 2.0, "PBEsol": 1.81}, {"member": "hydroxylated hexagonal La₂O₃(0001), with 10.0 OH per nm²", "note": "1s of surface O bonded to 2 La, and to Si of the species; its own record has a doubt; its sort is unchecked against measurements. Its energy was slow to settle, as La₂O₃'s is without a hole too.", "r²SCAN": 2.11, "HSE06": 2.13, "PBEsol": 1.94}, {"member": "hydroxylated monoclinic HfO₂(-111), with 2.3 terminal OH, 2.3 bridging OH and 2.3 H₂O per nm²", "note": "1s of surface O bonded to Hf, and to Si of the species; its sort is unchecked against measurements", "r²SCAN": 0.9, "HSE06": 0.87, "PBEsol": 0.83}, {"member": "hydroxylated monoclinic ZrO₂(-111), with 2.3 terminal OH, 2.3 bridging OH and 2.3 H₂O per nm²", "note": "1s of surface O bonded to Zr, and to Si of the species; its own record has a doubt; its sort is unchecked against measurements", "r²SCAN": 1.02, "HSE06": 0.99, "PBEsol": 0.94}, {"member": "hydroxylated rutile SnO₂(110), with 4.7 terminal OH and 4.7 bridging OH per nm²", "note": "1s of surface O bonded to Sn, and to Si of the species; its own record has a doubt; its sort is unchecked against measurements", "r²SCAN": 0.09, "HSE06": 0.03, "PBEsol": 0.12}, {"member": "hydroxylated wurtzite ZnO(0001), with 5.6 bridging OH per nm²", "note": "1s of surface O bonded to Zn, and to Si of the species; its own record has a doubt; its sort is unchecked against measurements. Its polar slab has a field that, by a PBEsol test of one ending, lowers the top's lines against the substrate's own by roughly 0.2 eV, which can be most of a shift.", "r²SCAN": 0.7, "HSE06": 0.82, "PBEsol": 0.55}, {"member": "hydroxylated α-Al₂O₃(0001), with 5.1 terminal OH and 5.1 bridging OH per nm²", "note": "1s of surface O bonded to Al, and to Si of the species; its sort is unchecked against measurements", "r²SCAN": 0.08, "HSE06": 0.06, "PBEsol": 0.08}, {"member": "zinc-blende ZnS(110), with one H₂S for each top Zn, a third of them split into SH and H", "note": "2p3/2 of surface S bonded to Zn, and to Si of the species; its sort is unchecked against measurements", "r²SCAN": -0.08, "HSE06": -0.11, "PBEsol": -0.08}, {"member": "α-quartz SiO₂(0001) with 9.7 geminal silanols per nm²", "note": "1s of surface O bonded to Si, and to Si of the species; its sort is unchecked against measurements", "r²SCAN": 0.15, "HSE06": 0.12, "PBEsol": 0.19}, {"member": "α-quartz SiO₂(10-10) with 7.6 vicinal silanols per nm²", "note": "1s of surface O bonded to Si, and to Si of the species; its sort is unchecked against measurements", "r²SCAN": 0.18, "HSE06": 0.16, "PBEsol": 0.21}], "agreement": {"margin": 0.1, "all methods": {"on_each_member's_sign": {"agree": 12, "disagree": 0, "too_close_to_tell": 8}, "on_each_pair's_order": {"agree": 153, "disagree": 0, "too_close_to_tell": 37}}, "PBEsol against r²SCAN": {"on_each_member's_sign": {"agree": 12, "disagree": 0, "too_close_to_tell": 8}, "on_each_pair's_order": {"agree": 156, "disagree": 0, "too_close_to_tell": 34}, "mean_difference": -0.033, "mean_absolute_difference_as_percent_of_the_mean_size": 8.2, "mean_absolute_difference_in_changes_between_members_as_percent_of_their_mean_size": 9.0}, "HSE06 against r²SCAN": {"on_each_member's_sign": {"agree": 11, "disagree": 0, "too_close_to_tell": 8}, "on_each_pair's_order": {"agree": 135, "disagree": 0, "too_close_to_tell": 36}, "mean_difference": -0.0105, "mean_absolute_difference_as_percent_of_the_mean_size": 5.5, "mean_absolute_difference_in_changes_between_members_as_percent_of_their_mean_size": 6.2}}}, {"quantity": "Si 2p3/2 binding energy from the Fermi level, in eV", "methods_and_checks": ["Plane-wave PAW DFT in VASP 6.6.1, as the difference of total energies with and without a core hole, corrected on a surface for the hole's periodic images. Each functional takes the same structure, which r²SCAN+rVV10 in our DFT code relaxed, mostly from a learned potential's proposal. Each element's binding energies are tied to one measured line, so the functionals' agreement on their size shows little, and it's their changes between members that test them. The runs have a frozen core, and on our test molecules r²SCAN's 2p shifts of Al, Si, P and S were on average 6 to 7% larger than all-electron PySCF's, by up to 0.6 eV, and some metals' were off by as large a share or more. A small shift whose initial- and final-state parts nearly cancel can be off by a larger one. A member with unlike atoms of an element gives the sort that its note names. Unless the quantity names an element, that atom can be of another element from one member to the next, as the one that binds comes first. Outside metals each face has its own zero, its vacuum level, so a change of binding energy between faces includes that of their potentials, and spectra wouldn't show it as it stands. Members can differ in their site and coverage, and their own records have the known errors."], "members": [{"member": "TiN(111), with a full layer of NH in the places of the next N", "note": "2p3/2 of Si in SiH3, bonded to 3 H, and to N of the surface; its own record has a doubt; its sort is unchecked against measurements. With a hole in every cell the work function is under 2 eV, so the species probably draws too many electrons.", "r²SCAN": 101.07, "RPBE": 100.97, "PBEsol": 100.94}, {"member": "TiN(111), with a full layer of O in the places of the next N, and H on one O in three", "note": "2p3/2 of Si in SiH3, bonded to 3 H, and to O of the surface; its sort is unchecked against measurements", "r²SCAN": 101.72, "RPBE": 101.61, "PBEsol": 101.52}], "agreement": {"margin": 0.1, "all methods": {"on_each_member's_sign": {"agree": 2, "disagree": 0}, "on_each_pair's_order": {"agree": 1, "disagree": 0}}, "RPBE against r²SCAN": {"on_each_member's_sign": {"agree": 2, "disagree": 0}, "on_each_pair's_order": {"agree": 1, "disagree": 0}, "mean_difference": -0.105, "mean_absolute_difference_as_percent_of_the_mean_size": 0.1, "mean_absolute_difference_in_changes_between_members_as_percent_of_their_mean_size": 1.5}, "PBEsol against r²SCAN": {"on_each_member's_sign": {"agree": 2, "disagree": 0}, "on_each_pair's_order": {"agree": 1, "disagree": 0}, "mean_difference": -0.165, "mean_absolute_difference_as_percent_of_the_mean_size": 0.2, "mean_absolute_difference_in_changes_between_members_as_percent_of_their_mean_size": 10.8}}}]}